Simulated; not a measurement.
{"formula": "Li2PdH2", "space_group": "I4/mmm", "property": "phonon spectrum", "method": {"name": "harmonic phonons by finite displacements in r²SCAN", "program": "The DFT code for the forces and phonopy 4.13 for the interpolation, with our own scripts for the force constants and sums", "known_error": "In our tests on crystals that r²SCAN makes metals without moments, the entropy at 298 K was typically 2% from the measured one and at worst 13% too low (13 crystals), the highest optical frequency at Γ, without any longitudinal shift, typically 4% and at worst 14% (14), and the zone's boundary wasn't tested."}, "notes": ["The force constants are from frozen waves at 13 distinct wavevectors, on a superlattice that is at least 12 Å across.", "The electrons are smeared by 0.15 eV, which weakens any anomaly that comes from the Fermi surface.", "The sums over the modes are given whether or not the crystal survives to each temperature, and leave out anharmonicity, thermal expansion and the electrons' part.", "The k-points can move a metal's low modes far: in our tests a denser mesh raised one by half in one metal, and made a large imaginary one real in another.", "An instability that the Fermi surface causes between the calculated wavevectors could be missed, as could a weak one to a uniform strain.", "The Debye temperature is that of a Debye spectrum with the same mean frequency, and can lie far from the usual one, which rests on the sound waves.", "The dispersion's lines are in the reciprocal axes of the conventional cell, and run from Γ up to the wave that doubles the primitive cell. A point with * is interpolated, which is least sure for the lowest branches, and can make a real mode imaginary.", "Wavevectors q are in the reciprocal axes of the conventional cell."], "values": {"has_imaginary_modes": false, "highest_frequency_cm-1": 1824, "optical_frequencies_at_gamma_cm-1": [265, 265, 288, 288, 295, 405, 475, 475, 616, 616, 1516, 1824], "frequencies_at_zone_boundary_cm-1": {"q = (0, 0, 1)": [71, 71, 111, 242, 242, 295, 295, 352, 370, 375, 375, 676, 676, 1661, 1787], "q = (1/2, 0, 1/2)": [101, 105, 117, 260, 269, 300, 315, 387, 420, 450, 586, 594, 757, 1555, 1779], "q = (1/2, 1/2, 0)": [107, 121, 126, 309, 309, 315, 351, 354, 359, 532, 599, 735, 772, 1512, 1769]}, "dispersion_cm-1": {"(ζ, 0, 0)": {"ζ = 0": [0, 0, 0, 265, 265, 288, 288, 295, 405, 475, 475, 616, 616, 1516, 1824], "ζ = 1/4*": [65, 74, 90, 264, 283, 284, 325, 339, 405, 463, 528, 619, 723, 1520, 1808], "ζ = 1/2": [101, 110, 111, 262, 267, 295, 325, 376, 429, 451, 581, 593, 759, 1554, 1780], "ζ = 3/4*": [87, 89, 106, 251, 286, 286, 309, 355, 380, 409, 514, 658, 732, 1626, 1773], "ζ = 1": [71, 71, 111, 242, 242, 295, 295, 352, 370, 375, 375, 676, 676, 1661, 1787]}, "(ζ, ζ, 0)": {"ζ = 0": [0, 0, 0, 265, 265, 288, 288, 295, 405, 475, 475, 616, 616, 1516, 1824], "ζ = 1/8*": [43, 54, 73, 277, 277, 291, 299, 314, 400, 487, 490, 648, 670, 1517, 1816], "ζ = 1/4": [77, 95, 106, 277, 288, 316, 322, 331, 397, 513, 531, 707, 751, 1515, 1803], "ζ = 3/8*": [100, 117, 118, 291, 299, 330, 333, 342, 381, 530, 577, 737, 778, 1513, 1782], "ζ = 1/2": [107, 121, 126, 309, 309, 315, 351, 354, 359, 532, 599, 735, 772, 1512, 1769]}, "(0, 0, ζ)": {"ζ = 0": [0, 0, 0, 265, 265, 288, 288, 295, 405, 475, 475, 616, 616, 1516, 1824], "ζ = 1/4*": [24, 24, 43, 262, 262, 290, 290, 305, 401, 455, 455, 629, 629, 1545, 1819], "ζ = 1/2": [46, 46, 79, 255, 255, 292, 292, 326, 391, 418, 418, 653, 653, 1604, 1806], "ζ = 3/4*": [64, 64, 102, 246, 246, 294, 294, 343, 378, 386, 386, 670, 670, 1648, 1792], "ζ = 1": [71, 71, 111, 242, 242, 295, 295, 352, 370, 375, 375, 676, 676, 1661, 1787]}}, "density_of_states": {"bin_width_cm-1": 100, "percent_of_modes": [8, 12, 16, 23, 7, 8, 5, 9, 0, 0, 0, 0, 0, 0, 0, 6, 1, 6, 1]}, "mean_frequency_cm-1": 534, "mean_frequency_by_element_cm-1": {"Li": 319, "Pd": 116, "H": 958}, "debye_temperature_of_the_mean_frequency_K": 1024, "widest_gap_cm-1": 734, "branch_groups": [{"branches": 3, "range_cm-1": [0, 127], "kinetic_energy_percent": {"Pd": 95}}, {"branches": 10, "range_cm-1": [242, 778], "kinetic_energy_percent": {"Li": 59, "H": 40}}, {"branches": 1, "range_cm-1": [1512, 1661], "kinetic_energy_percent": {"H": 99}}, {"branches": 1, "range_cm-1": [1768, 1824], "kinetic_energy_percent": {"H": 100}}], "zero_point_energy_meV_per_atom": 99.3, "vibrational_free_energy_meV_per_atom": {"50 K": 99, "100 K": 98, "200 K": 89, "298 K": 75, "600 K": -1, "1000 K": -152}, "vibrational_entropy_J_per_K_mol_atoms": {"50 K": 1.4, "100 K": 4.4, "200 K": 11.2, "298 K": 17.1, "600 K": 30.4, "1000 K": 41.7}, "isochoric_heat_capacity_J_per_K_mol_atoms": {"50 K": 2.8, "100 K": 6.6, "200 K": 13.0, "298 K": 16.6, "600 K": 21.0, "1000 K": 23.1}, "isochoric_specific_heat_at_298_K_J_per_g_K": 0.677, "mean_on_site_force_constant_N_per_m": {"Li": 43, "Pd": 163, "H": 70}, "rms_displacement_along_one_axis_at_298_K_Å": {"Li": 0.125, "Pd": 0.092, "H": 0.176}, "rms_displacement_along_one_axis_at_0_K_Å": {"Li": 0.09, "Pd": 0.041, "H": 0.153}, "rms_displacement_by_axis_at_298_K_Å": {"Li": {"c": 0.12, "perpendicular to c": 0.128}, "Pd": {"c": 0.086, "perpendicular to c": 0.095}, "H": {"c": 0.125, "perpendicular to c": 0.196}}}, "structure": {"cell": {"a": 3.089, "c": 10.265}, "sites": [["Li", "4e", 0, 0, 0.3543], ["Pd", "2a", 0, 0, 0], ["H", "4e", 0, 0, 0.1627]], "relaxed_in": "r²SCAN", "starting_structure": "a calculated one from the Materials Project"}, "ground_state": {"method": "r²SCAN", "program": "dft", "energy_above_hull_meV_per_atom": 0, "magnetic_order": "none"}, "notes_on_the_results": {"notes": ["The zone's boundary is listed only where a wave doubles the cell. The softest mode there has 94% of its kinetic energy on Pd, and moves the atoms mostly perpendicular to c. Pd moves furthest."]}, "run_times": {"this_property": ["r²SCAN single point (5 atoms, 2,048 k-points): 17 s on 4 vCPUs (Intel Xeon).", "r²SCAN single point, 55 runs: from 7 s (5 atoms, 2,048 k-points) to 59 s (20 atoms, 512 k-points) on 16 vCPUs, summing to 26 min.", "phonopy, phonon spectrum and thermal properties from given force constants (5 atoms): 2 s on 4 vCPUs (Intel Xeon).", "phonopy, phonon density of states from given force constants (5 atoms): 3 s on 4 vCPUs (Intel Xeon).", "phonopy, phonon dispersion from given force constants (5 atoms): 2 s on 4 vCPUs (AMD EPYC).", "Together these used 7.0 vCPU-hours."]}}